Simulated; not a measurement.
{"formula": "C16H4N2S2F6", "space_group": "P-1", "property": "spin–orbit splittings at the band edges", "method": {"name": "r²SCAN with spin–orbit coupling", "program": "dft", "known_error": "In our tests on 11 semiconductors with no atom heavier than tellurium, r²SCAN's split-off energies were typically 5% under the measured ones (in Carrier and Wei, arXiv:cond-mat/0403409), while its gaps are usually too narrow, and its spin splittings have had only one test against measurement (Sakano et al., arXiv:1205.3005)."}, "notes": ["The bands, and so the gap, were made self-consistent with spin–orbit coupling, with no atom moved.", "The crystal has an inversion, which with time reversal keeps every level twofold, so no band's spins are split.", "Coordinates of k are in the reciprocal axes of the conventional cell.", "The remaining notes are on the crystal's structure and ground state.", "In a crystal of molecules, the gap in r²SCAN+rVV10 was typically 35 to 45% narrower than by G₀W₀ in our tests."], "structure": {"cell": {"a": 3.689, "b": 6.011, "c": 15.706, "alpha": 91.57, "beta": 96.09, "gamma": 94.86}, "sites": [["C", "2i", 0.0582, 0.1108, 0.4932], ["C", "2i", 0.2207, 0.9684, 0.6341], ["C", "2i", 0.255, 0.7226, 0.757], ["C", "2i", 0.3248, 0.9467, 0.1377], ["C", "2i", 0.3494, 0.9304, 0.7227], ["C", "2i", 0.3668, 0.6838, 0.8411], ["C", "2i", 0.4235, 0.1528, 0.1065], ["C", "2i", 0.4401, 0.9107, 0.2224], ["H", "2i", 0.0919, 0.5945, 0.7167], ["H", "2i", 0.1638, 0.8179, 0.0975], ["N", "2i", 0.0305, 0.8096, 0.5845], ["S", "2i", 0.2966, 0.2273, 0.586], ["F", "2i", 0.2737, 0.4873, 0.875], ["F", "2i", 0.3173, 0.1987, 0.0252], ["F", "2i", 0.3401, 0.71, 0.2529]], "relaxed_in": "r²SCAN+rVV10", "starting_structure": "a measured one from the Crystallography Open Database"}, "values": {"r²SCAN_gap_without_the_coupling_eV": 2.35, "r²SCAN_gap_with_the_coupling_eV": 2.35, "valence_top_at": "zone-boundary point k = (0, 0.5, −0.5)", "conduction_bottom_at": "zone-boundary point k = (−0.5, 0.5, 0.5)", "valence_spin_splitting_meV": 0, "valence_spin_splitting_coefficient_α_eV_Å": 0, "conduction_spin_splitting_meV": 0, "conduction_spin_splitting_coefficient_α_eV_Å": 0}, "ground_state": {"method": "r²SCAN+rVV10", "program": "dft", "energy_above_hull_meV_per_atom": 302, "magnetic_order": "none"}, "notes_on_the_results": {"notes": ["Without the coupling, neither edge is a threefold level that lies clear of the other bands, so no split-off energy is given."]}, "run_times": {"this_property": ["r²SCAN single point, 2 runs (30 atoms): 6 s (30 k-points) and 9 s (108 k-points) on 16 vCPUs (AMD EPYC).", "r²SCAN single point with band energies, 2 runs (30 atoms, 30 k-points): 8 s (bands at 104 k-points) and 8 s (bands at 45 k-points) on 16 vCPUs (AMD EPYC).", "r²SCAN+SOC single point with band energies (30 atoms, 30 k-points, with a search for the band edges over many further k-points): 45 s on 16 vCPUs (Intel Xeon).", "Together these used 20 vCPU-minutes."]}}